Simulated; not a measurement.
{"formula": "AlCl4", "space_group": "C2/m", "property": "effective masses", "method": {"name": "r²SCAN+rVV10 without spin–orbit coupling or phonons, as the bare bands' conductivity masses, averaged over each edge's carriers at 300 K", "program": "The DFT code and BoltzTraP2 26.3.1", "known_error": "We have no test on bands as narrow as its holes', whose masses depend strongly on the functional, and whose real carriers often hop as small polarons, while in our tests the electrons' masses of 12 semiconductors were 8% off HSE06's."}, "notes": ["The layers lie in the ab plane.", "A carrier's mass is the harmonic mean over directions.", "The distance to the next band is the least at one k-point, among the states within 0.1 eV of the edge.", "Values are capped at 50 mₑ. A heavier mass is only rough, and the interpolation's noise can make it far too light.", "Coordinates of k are in the reciprocal axes of the conventional cell.", "The remaining notes are on the crystal's structure and ground state.", "The gap of a halide in r²SCAN+rVV10 is typically 25 to 35% too narrow, by our tests."], "values": {"electron_mass_mₑ": 1.6, "electron_masses_by_direction_mₑ": {"at 2° from a": 0.57, "at 2° from the normal to the ab plane": 12, "along b": "over 50"}, "electron_mass_within_layers_mₑ": 1.1, "electron_density_of_states_mass_mₑ": 6.1, "effective_density_of_conduction_states_at_300_K_per_cm3": 3.8e+20, "conduction_bottom_at": "zone-boundary point k = (0.5, 0.5, 0)", "distance_to_the_next_conduction_band_eV": 2.67, "hole_mass_mₑ": 10, "hole_masses_by_direction_mₑ": {"along [10−1]": 3.9, "at 24° from [101]": 38, "along b": "over 50"}, "hole_mass_within_layers_mₑ": 16, "hole_density_of_states_mass_mₑ": 16, "effective_density_of_valence_states_at_300_K_per_cm3": 1.6e+21, "valence_top_at": "zone-boundary point k = (0.5, 0.5, 0)", "distance_to_the_next_valence_band_eV": 0.0}, "structure": {"cell": {"a": 5.929, "b": 10.241, "c": 8.889, "beta": 100.37}, "sites": [["Al", "4g", 0, 0.1673, 0], ["Cl", "4i", 0.1029, 0, 0.8495], ["Cl", "4i", 0.3381, 0, 0.5157], ["Cl", "8j", 0.1386, 0.3209, 0.8477]], "relaxed_in": "r²SCAN+rVV10", "starting_structure": "a calculated one from the Open Quantum Materials Database"}, "ground_state": {"method": "r²SCAN+rVV10", "program": "dft", "energy_above_hull_meV_per_atom": 33, "magnetic_order": "none"}, "notes_on_the_results": {"notes": ["Electrons, whose edge lies at the zone-boundary point k = (0.5, 0.5, 0): 0.57 mₑ at 2° from a, 11.8 at 2° from the normal to the ab plane and 890 along b, with a harmonic mean of 1.63. Within the layers the mass runs from 0.57 mₑ along a to 890 along b, with a harmonic mean of 1.14, or 1.13 with the heavier counted as 50. Their density-of-states mass, with all bands and valleys, is 6.14 mₑ. At the edge's own wavevector, the next band lies 2.75 eV higher. Among the states within 0.1 eV of the edge, that vertical distance falls to about 2.67 eV.", "Holes, whose edge lies at the zone-boundary point k = (0.5, 0.5, 0): 3.88 mₑ along [10−1], 37.8 at 24° from [101] and 240 along b, with a harmonic mean of 10.4. Within the layers the mass runs from 8.19 mₑ along a to 240 along b, with a harmonic mean of 15.8, or 14.1 with the heavier counted as 50. Their density-of-states mass, with all bands and valleys, is 15.9 mₑ. At the edge's own wavevector, the next band lies 0.20 eV lower. Among the states within 0.1 eV of the edge, that vertical distance falls to zero."]}, "run_times": {"this_property": ["r²SCAN+rVV10 single point with band energies, 5 runs (10 atoms, 45 k-points): from 6 s (bands at 64 k-points) to 26 s (bands at 263 k-points) on 16 vCPUs, summing to 62 s.", "r²SCAN+rVV10 single point with band energies (10 atoms, 45 k-points, bands at 1 k-point): 7 s on 4 vCPUs (Intel Xeon).", "BoltzTraP2, band interpolation and Boltzmann transport (10 atoms, 3 bands, 584 irreducible k-points): 5 s on 4 vCPUs (Intel Xeon).", "Together these used 17 vCPU-minutes."]}}